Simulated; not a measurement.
{"material": "amorphous SiO₂/largely crystalline HfO₂ with an oxide layer of 75% Pb and 25% Ta", "family": "dipole layers between amorphous silica and largely crystalline hafnia", "design": {"dopant": "Pb", "codopant": "Ta", "share": 25}, "added_cations_1e14_per_cm2": {"Pb": 5.44, "Ta": 1.81}, "method": "Learned potentials made this structure. NEP89 quenched the two films, and PET-MAD relaxed them, and then, with every mass set to 25 u, melted the middle of the stack at 5000 K, held it at 3200 K for 4.5 ps, cooled it to 1400 K in 9 ps and then to 100 K, and relaxed it. r²SCAN at 500 eV (PAW, Γ point, dipole correction) then relaxed it for up to 12 steps, towards 0.12 eV/Å. Atoms tagged 0 stayed where the potentials put them, and those tagged 2 moved as one body. The undoped stacks' and crystalline oxides' values were calculated beforehand in the DFT code, with the same PAW files. A threshold shift is the vacuum step of a blank, which is the same stack with a layer of HfO₂, less this stack's.", "check_against_measurements": "This method missed its check: for six elements, differences between mean shifts were 0.32 V off, where 0.25 was allowed and predicting no change gives 0.44. That supports a large change's direction, and not its size. The other quantities are unchecked. No measured shift was compared for Pb.", "limits": "There is no silicon channel, gate metal or fixed charge, and the layer was put at the interface by hand. The potentials have no explicit long-range electrostatics. PET-MAD's energies favour large dipoles more than r²SCAN's do, so it probably exaggerates differences between layers. The slab's free faces can set its gap. The melt's height is fixed by an assumed volume for each oxide, which the added thickness mostly repeats.", "note": "This is one small glass. Its step scatters from glass to glass by 0.6 to 1.2 V, depending on the layer, so only the mean of many is a prediction. A state's shares are as the DFT code divides it among the atoms, and another division would give other shares.", "zero_of_the_shifts": "The blank only adds HfO₂ to HfO₂, which should shift nothing, yet its vacuum step lies 0.26 ± 0.05 V from that of the stack with no layer, for an unknown cause. So the zero of these shifts is unsure by about that much, and those from the blank were mostly more negative than the measured ones.", "threshold_shift_of_all_cells_V": {"mean": -0.718, "standard_error": 0.073, "cells": 128, "mean_from_the_stack_with_no_layer": -0.453}, "r2SCAN": {"vacuum_step_hafnia_less_silica_eV": -0.998, "slab_gap_eV": 3.725, "highest_filled_state_shares": {"Si": 0.02, "O": 0.8, "Hf": 0.02, "Pb": 0.17, "Ta": 0.0}, "lowest_empty_state_shares": {"Si": 0.0, "O": 0.43, "Hf": 0.19, "Pb": 0.38, "Ta": 0.01}, "threshold_shift_V": -0.269, "largest_force_left_eV_per_angstrom": 0.051, "dopants": {"Pb": {"effective_coordination_number": 3.82, "oxygen_bond_angstrom": 2.41, "share_of_its_oxygens_on_Si": 0.41, "share_of_its_oxygens_on_Hf": 0.55}, "Ta": {"effective_coordination_number": 4.22, "oxygen_bond_angstrom": 1.879, "share_of_its_oxygens_on_Si": 0.11, "share_of_its_oxygens_on_Hf": 0.56}}, "Si_O_Si_bridges": 42, "oxygens_on_one_Si": 12, "O_O_bonds": 0}, "structure_from_the_learned_potentials": {"cell_angstrom": [10.5, 10.5, 30.0], "elements": "Si O Si O O O O O O Si O O Si O O O Si O O O Si O O O Si O O O O O Si O Si Si Si Si Si Si O O O O O Si Si O O O Si O O Si O Si Si O O Si O Si O O O O Si O O O O O Si O O O O Hf O O O O Hf O O Hf O Hf Hf O O O O O Hf O Hf O Hf O Hf Hf Hf O Hf O Hf O Hf O Hf O O Hf O O Hf O Hf O O O O O O Hf Hf Hf Hf O O O O Hf O O O O O O O O O Hf O O O Pb O O O Ta O Pb O Pb Pb O O Pb O O O Ta Pb", "tags": "1101011001111011100000001111101011110001110010010010100110011011100100011222211212221212111121121112121222112221121122111211122112222222111122121111111111111111111", "positions_angstrom": [[8.397, 5.41, 11.606], [7.264, 1.832, 15.174], [9.562, 9.841, 6.675], [8.468, 10.074, 16.305], [8.583, 8.67, 6.067], [9.306, 4.128, 11.086], [8.602, 2.554, 12.987], [3.155, 3.699, 8.23], [9.185, 4.072, 5.97], [2.546, 6.686, 10.982], [1.671, 0.04, 10.023], [2.422, 5.169, 16.488], [7.385, 7.74, 9.929], [2.905, 9.26, 7.962], [4.082, 9.425, 10.336], [5.784, 3.226, 10.282], [2.633, 9.318, 9.571], [1.441, 1.63, 7.666], [7.373, 2.01, 6.149], [2.531, 6.176, 7.68], [7.741, 3.559, 6.601], [5.068, 5.57, 7.96], [2.299, 7.861, 5.739], [6.284, 1.317, 8.421], [1.295, 3.989, 16.314], [1.502, 2.766, 9.971], [10.371, 1.534, 11.403], [4.208, 4.392, 12.203], [7.051, 0.532, 12.73], [8.574, 0.166, 7.692], [7.259, 9.488, 12.401], [7.752, 3.458, 8.257], [4.853, 8.302, 11.23], [6.923, 2.526, 9.348], [5.656, 3.85, 11.828], [7.228, 1.919, 13.576], [7.122, 0.737, 7.165], [2.515, 6.272, 6.062], [0.587, 4.054, 7.685], [2.447, 1.532, 12.09], [5.966, 2.769, 13.023], [3.343, 5.66, 10.032], [2.121, 0.061, 5.761], [1.067, 1.28, 6.097], [7.902, 8.935, 15.233], [4.037, 5.784, 5.585], [10.129, 0.573, 5.762], [1.94, 7.933, 10.101], [3.575, 5.255, 8.514], [0.416, 9.106, 7.186], [6.858, 4.954, 11.904], [7.108, 8.424, 6.766], [9.019, 6.065, 12.926], [5.492, 5.781, 6.399], [1.964, 9.177, 6.636], [7.821, 9.012, 10.933], [5.728, 8.9, 12.454], [1.657, 3.068, 8.402], [7.347, 8.009, 8.325], [9.109, 2.548, 11.438], [8.331, 6.498, 10.348], [6.373, 9.893, 6.606], [1.488, 6.004, 11.945], [0.73, 3.474, 17.728], [1.411, 1.393, 10.884], [0.985, 2.749, 5.388], [1.237, 5.369, 5.514], [8.03, 1.948, 10.386], [6.233, 7.219, 6.133], [6.572, 4.59, 6.073], [0.334, 4.105, 6.085], [8.239, 8.991, 13.611], [4.657, 9.562, 19.876], [2.31, 8.198, 22.792], [0.547, 3.265, 24.607], [4.059, 7.084, 23.079], [5.805, 5.678, 22.593], [8.869, 4.414, 19.991], [4.085, 1.652, 20.957], [7.563, 0.458, 24.544], [5.83, 0.737, 20.306], [4.055, 3.269, 24.605], [0.554, 0.456, 24.55], [4.053, 1.834, 23.08], [2.321, 6.368, 18.874], [0.559, 7.082, 23.085], [9.346, 6.33, 20.209], [7.551, 3.268, 24.603], [1.277, 7.46, 14.853], [6.897, 8.459, 18.123], [1.005, 3.828, 20.273], [2.713, 1.268, 18.485], [9.302, 4.417, 24.18], [2.265, 2.714, 15.781], [6.101, 8.077, 19.966], [2.298, 0.421, 22.595], [9.054, 0.014, 20.5], [9.277, 6.495, 18.228], [3.902, 5.36, 17.864], [2.301, 4.416, 24.18], [2.237, 0.868, 20.387], [5.803, 2.949, 22.785], [9.102, 8.424, 17.748], [4.052, 5.708, 24.546], [0.549, 1.831, 23.078], [4.065, 8.517, 24.607], [5.148, 8.159, 16.769], [0.311, 1.411, 20.747], [5.804, 4.418, 24.174], [7.559, 8.517, 24.605], [5.81, 8.201, 22.784], [3.042, 8.18, 19.508], [8.545, 3.124, 17.517], [9.302, 5.677, 22.599], [2.215, 5.246, 20.565], [4.888, 7.058, 18.635], [9.312, 9.67, 24.176], [9.313, 8.199, 22.792], [3.99, 4.569, 19.809], [0.669, 6.707, 20.964], [7.169, 9.7, 20.595], [0.564, 8.514, 24.612], [6.196, 1.24, 18.413], [9.942, 2.979, 19.149], [7.711, 1.396, 17.131], [7.554, 1.833, 23.074], [5.812, 9.666, 24.175], [7.45, 6.826, 20.876], [9.408, 8.682, 19.773], [5.806, 0.425, 22.593], [7.55, 5.71, 24.552], [7.559, 7.084, 23.079], [4.056, 0.458, 24.549], [2.3, 2.945, 22.795], [9.308, 0.424, 22.589], [2.295, 5.673, 22.597], [9.121, 0.943, 18.733], [6.31, 8.941, 15.344], [4.052, 7.198, 20.994], [3.753, 8.41, 15.141], [0.553, 5.706, 24.557], [2.31, 9.667, 24.18], [7.565, 1.684, 20.961], [9.301, 2.952, 22.787], [1.85, 10.371, 15.106], [3.41, 6.277, 14.425], [5.834, 7.428, 10.307], [3.702, 7.406, 11.932], [3.26, 8.742, 17.524], [3.551, 1.97, 16.966], [0.478, 8.886, 17.284], [2.202, 3.67, 12.838], [4.944, 6.256, 16.285], [3.877, 10.484, 13.957], [6.194, 4.378, 20.614], [4.549, 3.474, 17.369], [1.792, 9.53, 20.15], [0.038, 7.65, 12.861], [4.511, 0.753, 16.026], [0.177, 4.413, 15.269], [8.644, 7.631, 15.833], [1.872, 8.811, 16.022], [8.668, 5.065, 15.88]]}, "structure_after_r2SCAN": {"cell_angstrom": [10.5, 10.5, 30.0], "elements": "Si O Si O O O O O O Si O O Si O O O Si O O O Si O O O Si O O O O O Si O Si Si Si Si Si Si O O O O O Si Si O O O Si O O Si O Si Si O O Si O Si O O O O Si O O O O O Si O O O O Hf O O O O Hf O O Hf O Hf Hf O O O O O Hf O Hf O Hf O Hf Hf Hf O Hf O Hf O Hf O Hf O O Hf O O Hf O Hf O O O O O O Hf Hf Hf Hf O O O O Hf O O O O O O O O O Hf O O O Pb O O O Ta O Pb O Pb Pb O O Pb O O O Ta Pb", "tags": "1101011001111011100000001111101011110001110010010010100110011011100100011222211212221212111121121112121222112221121122111211122112222222111122121111111111111111111", "positions_angstrom": [[8.331, 5.37, 11.595], [7.182, 1.722, 15.07], [9.562, 9.841, 6.675], [8.465, 9.989, 16.181], [8.583, 8.67, 6.067], [9.256, 4.106, 11.068], [8.542, 2.517, 12.952], [3.155, 3.699, 8.23], [9.185, 4.072, 5.97], [2.491, 6.683, 10.93], [1.628, 0.031, 9.991], [2.378, 5.101, 16.332], [7.332, 7.698, 9.908], [2.905, 9.26, 7.962], [4.042, 9.428, 10.342], [5.748, 3.233, 10.234], [2.604, 9.319, 9.559], [1.441, 1.63, 7.666], [7.373, 2.01, 6.149], [2.531, 6.176, 7.68], [7.741, 3.559, 6.601], [5.068, 5.57, 7.96], [2.299, 7.861, 5.739], [6.284, 1.317, 8.421], [1.254, 3.929, 16.107], [1.488, 2.763, 9.969], [10.334, 1.523, 11.366], [4.134, 4.347, 12.158], [6.988, 0.497, 12.606], [8.574, 0.166, 7.692], [7.223, 9.455, 12.326], [7.752, 3.458, 8.257], [4.811, 8.272, 11.194], [6.905, 2.531, 9.335], [5.586, 3.821, 11.788], [7.156, 1.858, 13.485], [7.122, 0.737, 7.165], [2.515, 6.272, 6.062], [0.587, 4.054, 7.685], [2.399, 1.494, 12.076], [5.895, 2.711, 12.95], [3.335, 5.66, 10.022], [2.121, 0.061, 5.761], [1.067, 1.28, 6.097], [7.891, 8.868, 15.113], [4.037, 5.784, 5.585], [10.129, 0.573, 5.762], [1.902, 7.928, 10.048], [3.575, 5.255, 8.514], [0.416, 9.106, 7.186], [6.794, 4.918, 11.898], [7.108, 8.424, 6.766], [8.956, 6.018, 12.919], [5.492, 5.781, 6.399], [1.964, 9.177, 6.636], [7.778, 8.982, 10.863], [5.716, 8.822, 12.41], [1.657, 3.068, 8.402], [7.347, 8.009, 8.325], [9.069, 2.526, 11.414], [8.262, 6.45, 10.338], [6.373, 9.893, 6.606], [1.407, 5.988, 11.845], [0.648, 3.384, 17.481], [1.376, 1.376, 10.864], [0.985, 2.749, 5.388], [1.237, 5.369, 5.514], [7.995, 1.927, 10.363], [6.233, 7.219, 6.133], [6.572, 4.59, 6.073], [0.334, 4.105, 6.085], [8.246, 8.986, 13.503], [4.611, 9.459, 19.696], [2.23, 8.104, 22.602], [0.467, 3.17, 24.417], [3.979, 6.99, 22.888], [5.725, 5.584, 22.402], [8.82, 4.33, 19.812], [4.014, 1.568, 20.772], [7.484, 0.364, 24.353], [5.747, 0.639, 20.128], [3.975, 3.174, 24.415], [0.474, 0.361, 24.359], [3.973, 1.739, 22.89], [2.288, 6.304, 18.674], [0.479, 6.987, 22.895], [9.294, 6.246, 20.031], [7.471, 3.173, 24.412], [1.232, 7.403, 14.693], [6.876, 8.366, 17.953], [0.999, 3.766, 20.012], [2.642, 1.234, 18.289], [9.222, 4.323, 23.99], [2.232, 2.672, 15.548], [6.063, 7.993, 19.778], [2.218, 0.327, 22.405], [8.982, -0.047, 20.325], [9.278, 6.406, 18.055], [3.876, 5.289, 17.682], [2.221, 4.322, 23.99], [2.156, 0.836, 20.188], [5.723, 2.855, 22.595], [9.117, 8.329, 17.593], [3.972, 5.614, 24.356], [0.469, 1.737, 22.888], [3.986, 8.422, 24.416], [5.131, 8.086, 16.605], [0.228, 1.366, 20.572], [5.724, 4.324, 23.984], [7.479, 8.423, 24.414], [5.73, 8.107, 22.593], [2.978, 8.131, 19.316], [8.476, 3.064, 17.346], [9.222, 5.583, 22.409], [2.188, 5.196, 20.369], [4.849, 6.984, 18.458], [9.232, 9.575, 23.986], [9.233, 8.105, 22.601], [3.952, 4.488, 19.61], [0.614, 6.627, 20.77], [7.11, 9.618, 20.418], [0.484, 8.42, 24.422], [6.13, 1.158, 18.245], [9.894, 2.917, 18.947], [7.674, 1.324, 17.005], [7.475, 1.739, 22.884], [5.732, 9.572, 23.985], [7.389, 6.73, 20.688], [9.343, 8.613, 19.603], [5.727, 0.33, 22.402], [7.47, 5.616, 24.362], [7.479, 6.99, 22.889], [3.976, 0.364, 24.358], [2.22, 2.851, 22.605], [9.228, 0.33, 22.398], [2.216, 5.579, 22.406], [9.087, 0.88, 18.56], [6.301, 8.874, 15.199], [3.923, 7.094, 20.81], [3.722, 8.341, 14.968], [0.473, 5.612, 24.367], [2.231, 9.572, 23.99], [7.486, 1.598, 20.769], [9.221, 2.857, 22.596], [1.771, 10.308, 14.963], [3.405, 6.195, 14.283], [5.767, 7.402, 10.244], [3.64, 7.395, 11.89], [3.258, 8.702, 17.35], [3.49, 1.918, 16.765], [0.503, 8.768, 17.158], [2.065, 3.674, 12.747], [4.927, 6.183, 16.104], [3.775, 10.46, 13.766], [6.166, 4.28, 20.41], [4.505, 3.408, 17.158], [1.741, 9.499, 19.946], [-0.019, 7.615, 12.78], [4.443, 0.705, 15.818], [0.181, 4.382, 15.021], [8.632, 7.545, 15.669], [1.865, 8.739, 15.854], [8.65, 5.002, 15.614]]}, "run_times": ["melt and quench of 2 cells with the learned potential PET-MAD, 64 runs (163 atoms): 2,686 to 6,185 s each on 4 vCPUs (AMD EPYC).", "r²SCAN relaxation, 128 runs (163 atoms): 104 to 767 s each on 16 vCPUs (AMD EPYC, Intel Xeon).", "HSE06 single point, 4 runs (163 atoms): 394 to 766 s each on 16 vCPUs (AMD EPYC, Intel Xeon)."]}